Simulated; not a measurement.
{"formula": "RbKHg2As2", "space_group": "P-3m1", "property": "plasma frequency and Fermi velocity", "method": {"name": "r²SCAN+rVV10", "program": "The DFT code and BoltzTraP2 26.3.1", "known_error": "In our tests on 28 metals, its plasma frequencies missed the measured ones by 13% in the median and were mostly too high, most of all in the magnets Fe and FeSn, at 1.7 and 2.6 times the measured."}, "caution": "Some of these results are doubtful; see the notes after them.", "values": {"plasma_frequency_eV": null, "rms_fermi_velocity_1e5_m_per_s": null, "resistivity_times_mean_free_path_1e-16_ohm_m2": null}, "structure": {"cell": {"a": 4.55, "c": 10.084}, "sites": [["Rb", "1a", 0, 0, 0], ["K", "1b", 0, 0, 0.5], ["Hg", "2d", "1/3", "2/3", 0.2624], ["As", "2d", "1/3", "2/3", 0.7424]], "relaxed_in": "r²SCAN+rVV10", "starting_structure": "a calculated one from the Open Quantum Materials Database"}, "ground_state": {"method": "r²SCAN+rVV10", "program": "dft", "energy_above_hull_meV_per_atom": 0, "magnetic_order": "none"}, "notes_on_the_results": {"notes": ["The sums over the Fermi surface are at 300 K, without spin–orbit coupling. The plasma frequency is Drude's, unscreened. All electrons are taken to have one mean free path λ, which isn't calculated. Correlations that make electrons heavier are left out. The figures below failed a check, so they are only a guide, and aren't given as values.", "The plasma frequency is 0.82 eV in the ab plane and 0.11 along c, with a root mean square of 0.67. The root-mean-square velocity is 3.74 × 10⁵ m/s. On their own k-mesh, these sums have 0.037 states per eV and atom at the Fermi level.", "The resistivity times λ is 336 × 10⁻¹⁶ Ω m² in the ab plane and 7000 along c, with a harmonic mean of 492. A product of over 999 isn't given as a value, since it is only rough, and the k-mesh's noise can make it far too low.", "A plasma frequency under 0.2 eV may be mostly the k-mesh's noise.", "These figures fail our check of the slopes at some points, where the interpolated ones are about 7% too shallow.", "The remaining notes are on the crystal's structure and ground state.", "The ground state's bands, in r²SCAN+rVV10, touch or overlap only slightly, and that functional can close a real gap."]}, "run_times": {"this_property": ["r²SCAN+rVV10 single point with band energies (6 atoms, 243 k-points, bands at 58 k-points): 18 s on 4 vCPUs (Intel Xeon).", "r²SCAN+rVV10 single point with band energies, 17 runs (6 atoms, 243 k-points): from 8 s (bands at 320 k-points) to 96 s (bands at 3,068 k-points) on 16 vCPUs (Intel Xeon), summing to 9.8 min.", "BoltzTraP2, band interpolation and Boltzmann transport, 5 runs (6 atoms, 4 bands): from 3 s (352 irreducible k-points) to 41 s (2,528 irreducible k-points) on 4 vCPUs (AMD EPYC), summing to 59 s.", "BoltzTraP2, band interpolation and Boltzmann transport, 2 runs (6 atoms, 4 bands): 3.8 min (7,303 irreducible k-points) and 33 min (15,343 irreducible k-points) on 32 vCPUs.", "Together these used 22 vCPU-hours."]}}